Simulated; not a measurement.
{"formula": "Sc4ZrGa5", "space_group": "P4/mmm", "property": "Bader charges", "method": {"name": "r²SCAN, with Bader's analysis of the density", "program": "our DFT code", "known_error": "In our tests on over 100 crystals, our DFT code's and VASP's mean charges of an element differed by 0.01 e in the median, and by about 0.3 e at most, in perchlorates, where our DFT code's match a calculation with all the electrons."}, "notes": ["Sites are numbered by element in the order of the structure's list, and are given only where an element's atoms differ by 0.05 e or more.", "A Bader charge is not an oxidation state: in a salt it's usually smaller, and in an alloy it also counts how the atoms share the space.", "Our own script averages the atoms' charges, and gives any maximum of the density on a bond between two like atoms of a non-metal or metalloid to those atoms.", "Electrons between the atoms, as in an electride, count as an atom's unless the density has a maximum there."], "caution": "The crystal's structure or ground state is in some doubt; see the notes after the results.", "structure": {"cell": {"a": 3.058, "c": 19.865}, "sites": [["Sc", "2g", 0, 0, 0.2007], ["Sc", "2g", 0, 0, 0.4001], ["Zr", "1a", 0, 0, 0], ["Ga", "1d", 0.5, 0.5, 0.5], ["Ga", "2h", 0.5, 0.5, 0.101], ["Ga", "2h", 0.5, 0.5, 0.3006]], "relaxed_in": "r²SCAN", "starting_structure": "a calculated one from the Alexandria database"}, "values": {"mean_charges_e": {"Sc": 1.33, "Zr": 1.0, "Ga": -1.26}, "charges_of_unlike_sites_e": {"Ga1": -1.33, "Ga2": -1.17, "Ga3": -1.33}, "mean_basin_volumes_Å3": {"Sc": 12.3, "Zr": 16.6, "Ga": 24.0}}, "ground_state": {"method": "r²SCAN", "program": "our DFT code", "energy_above_hull_meV_per_atom": 69, "magnetic_order": "antiferromagnetic", "kind_of_order_is_decided_in_this_method": false}, "notes_on_the_results": {"notes": ["The remaining notes are on the crystal's structure and ground state.", "The magnetic order is undecided, since the lowest states are too close to rank with confidence. DFT often gives a metal weak moments that the real one lacks, so this one's may not be real."]}, "run_times": {"this_property": ["Our DFT code, r²SCAN single point with Bader charges (10 atoms, 512 k-points, spin-polarised): 40 s on 16 vCPUs (AMD EPYC)."]}}